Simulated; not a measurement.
{"formula": "RhSi3P3", "space_group": "P2_1", "property": "surface energy and band edges", "of": {"face": "(1 0 0)", "terminations": ["Si2P, with P at 0.21 Å beneath it as cut", "Si, with P at 0.18 Å, P at 0.29 Å, Si at 0.46 Å and Si at 0.59 Å beneath it as cut"]}, "method": {"name": "r²SCAN on a slab, with HSE06 for the band edges that are marked so", "program": "dft", "known_error": "In our tests on ten faces, ionisation energies were on average 0.4 eV off in HSE06 and 0.8 in r²SCAN, and up to 1.1 and 1.7 too low (MgO), and seven faces' affinities 0.3 and 0.4 eV off on average, and up to 0.9 and 1.2; the surface energy is untested."}, "notes": ["The band edges given are the crystal's own.", "Broken Si–P bonds may be left dangling, and a face that rebonds can have a far lower energy and other band edges.", "The surface stress is rough: in our test on one face of a metal, it went from 0.8 to 1.9 N/m with the mesh and the thickness.", "The slab's two sides differ, so its energy and stress are their means, and any pair of numbers is in the order of the terminations.", "The slab is bare and stoichiometric. A learned potential (PET-OMat) chose its cut and starting positions, from which r²SCAN relaxed it, with its middle held. A reconstruction may have been missed.", "The remaining notes are on the crystal's structure and ground state.", "The gap in r²SCAN is typically 20 to 30% too narrow, by our tests."], "caution": "Some of these results are doubtful; see the notes after them.", "structure": {"cell": {"a": 6.065, "b": 5.865, "c": 13.061, "beta": 90.02}, "sites": [["Rh", "2a", 0.012, 0, 0.3795], ["Rh", "2a", 0.4849, 0.0705, 0.8796], ["Si", "2a", 0.0626, 0.531, 0.9299], ["Si", "2a", 0.0849, 0.3751, 0.4515], ["Si", "2a", 0.1604, 0.5019, 0.1821], ["Si", "2a", 0.3739, 0.9655, 0.715], ["Si", "2a", 0.3719, 0.9456, 0.4279], ["Si", "2a", 0.4683, 0.9487, 0.1727], ["P", "2a", 0.0305, 0.1123, 0.6747], ["P", "2a", 0.1133, 0.1436, 0.9267], ["P", "2a", 0.1304, 0.1136, 0.2111], ["P", "2a", 0.3589, 0.5785, 0.6814], ["P", "2a", 0.4034, 0.6869, 0.9476], ["P", "2a", 0.4386, 0.5535, 0.4301]], "relaxed_in": "r²SCAN", "starting_structure": "a guess, made by putting other elements into another crystal's structure, and relaxing or resizing it with learned potentials", "slab": {"atoms": 84, "thickness_A": 18.2, "surface_cell": {"a": 5.86, "b": 13.06, "gamma": 90.0}}}, "values": {"mean_surface_energy_J_per_m2": 1.4, "ionisation_energy_eV": [5.66, 5.52], "electron_affinity_eV": [4.24, 4.1], "ionisation_energy_hse06_eV": [5.85, 5.72], "electron_affinity_hse06_eV": [4.07, 3.94], "work_function_eV": [5.15, 5.01], "mean_tensile_surface_stress_averaged_over_directions_N_per_m": -0.1, "outer_atoms_move_out_from_slab_middle_A": [{"P": 0.07, "Si": {"least": -0.38, "greatest": 0.12}}, {"Si": -0.98}]}, "ground_state": {"method": "r²SCAN", "program": "dft", "energy_above_hull_meV_per_atom": 26, "magnetic_order": "none"}, "notes_on_the_results": {"notes": ["Relaxing moves Si atoms by up to 1.0 Å, so the values are of a face that has rearranged, and may no longer end as it was cut.", "The slab has no gap, because its faces have states of their own or charge passes between them. Moments or a larger reconstruction could open a gap and lower the energy.", "The band edges in HSE06 rest on its gap for the crystal, of 1.78 eV. In our tests on eight semiconductors of Ru or Ir, HSE06's gaps were 0.3 eV wider than measured on average, and r²SCAN's were the nearer in six.", "HSE06 was run on a mesh that is coarse for a slab with no gap, so its band edges are less sure.", "The cut breaks 5.2 Si–P (2.27 to 2.40 Å), 2.6 Rh–P (2.38 to 2.43 Å) and 2.6 Rh–Si (2.29 to 2.33 Å) bonds per nm², for the two new faces together.", "Another cut of this face gives 1.46 J/m², as the mean of its two sides.", "The remaining notes are on the crystal's structure and ground state.", "The crystal lies 26 meV per atom above another structure of this formula, one from our own calculations in space group Cm."]}, "run_times": {"this_property": ["The learned potential PET-OMat, first guess at the structure, which DFT may not use (28 atoms): 13 s on 4 vCPUs (Intel Xeon).", "The learned potential PET-OMat, screening and relaxations of candidate slabs, 5 runs (at most 128 atoms): from 83 s (1 face) to 12 min (13 faces) on 16 vCPUs (AMD EPYC), summing to 24 min.", "r²SCAN relaxation in a fixed cell, 10 runs (cell with vacuum): from 14 s (28 atoms, 9 k-points, 6 steps) to 8.7 min (168 atoms, 14 k-points, 10 steps) on 16 vCPUs (AMD EPYC), summing to 21 min.", "r²SCAN single point, 5 runs (28 atoms): from 15 s (6 k-points, cell with vacuum) to 31 s (40 k-points) on 4 vCPUs (AMD EPYC), summing to 2.0 min.", "r²SCAN single point, 25 runs: from 12 s (28 atoms, 70 k-points) to 8.7 min (168 atoms, 30 k-points, cell with vacuum) on 16 vCPUs (AMD EPYC), summing to 55 min.", "r²SCAN single point with band energies, 3 runs (cell with vacuum): from 56 s (56 atoms, 16 k-points, bands at 22 k-points) to 12 min (168 atoms, 30 k-points, bands at 14 k-points) on 16 vCPUs (AMD EPYC), summing to 15 min.", "r²SCAN single point with band energies, 2 runs (28 atoms, bands at 1 k-point): 20 s (18 k-points) and 25 s (36 k-points) on 4 vCPUs (AMD EPYC).", "HSE06 single point with band energies (28 atoms, 36 k-points, bands at 7 k-points): 43 s on 32 vCPUs (AMD EPYC).", "HSE06 single point, 4 runs (cell with vacuum): from 27 s (28 atoms, 6 k-points) to 10 min (112 atoms, 4 k-points) on 16 vCPUs (AMD EPYC), summing to 15 min.", "Together these used 35 vCPU-hours.", "These runs were for 6 cuts of its faces together."]}}